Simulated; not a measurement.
{"formula": "Cs3NpBr6", "space_group": "P2_1/c", "property": "magnetic ground state among collinear orders", "method": {"name": "r²SCAN+U (U = 1 eV on Np)", "program": "dft", "known_error": "Our tests don't give its error for the magnetic order of a compound of Np or Pu, and it can choose the wrong order, or give one to a crystal that really has none."}, "notes": ["The moments are spins alone, and a site's is that within a sphere whose radius is about 0.4 of its atom's shortest bond.", "The values with spin–orbit coupling rest on a further run, with no atom moved and the spins started along c. All the others leave it out. A small change in an actinide's spin doesn't show that the coupling matters little.", "The moments on neptunium are the spins alone, without the orbital moment, which opposes the spin and is usually as large or larger. The real moments on neptunium, and their order, may be quite different, or they may vanish.", "This is the lowest state found from six collinear starts.", "With spin–orbit coupling a gap in r²SCAN+U is usually too narrow, so it needn't be nearer the real one than the gap without."], "caution": "Some of these results are doubtful; see the notes after them.", "values": {"magnetic_order": "ferromagnetic", "kind_of_order_is_decided_in_this_method": false, "net_moment_μB_per_formula_unit": 4.0, "magnetisation_T": 0.1, "site_moments_μB": {"Np": 3.78}, "with_spin_orbit": {"sizes_of_spin_moments_μB": {"Np": 3.65}, "net_spin_moment_μB_per_formula_unit": 3.88}, "without_it_on_the_same_k_points": {"sizes_of_spin_moments_μB": {"Np": 3.78}, "net_spin_moment_μB_per_formula_unit": 4.0}}, "structure": {"cell": {"a": 8.369, "b": 9.11, "c": 14.85, "beta": 125.93}, "sites": [["Cs", "2a", 0, 0, 0], ["Cs", "4e", 0.2778, 0.0765, 0.7469], ["Np", "2d", 0.5, 0, 0.5], ["Br", "4e", 0.1527, 0.0546, 0.2756], ["Br", "4e", 0.271, 0.6724, 0.052], ["Br", "4e", 0.4093, 0.2306, 0.0691]], "relaxed_in": "r²SCAN+U (U = 1 eV on Np)", "starting_structure": "a calculated one from the Alexandria database"}, "ground_state": {"method": "r²SCAN+U", "program": "dft", "energy_above_hull_meV_per_atom": 20}, "notes_on_the_results": {"notes": ["The crystal lies 20 meV per atom above another structure of this formula, one built by analogy with a form of Cs₃LaBr₆, in space group P2_1/c too but with its atoms arranged differently.", "The magnetic order is undecided, since the lowest states are too close to rank with confidence. One of them has opposed spins and no net moment, and the values are for another. The spins lie 8.4 Å or more apart and hardly couple, so they would be paramagnetic at all but the lowest temperatures.", "The electrons with a U may settle in several states, and this is the lowest that a search found in this cell."]}}